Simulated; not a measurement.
{"formula": "TaFe4Ga", "space_group": "F-43m", "property": "band gap", "method": {"name": "HSE06, without phonons or spin–orbit coupling", "program": "dft", "known_error": "In our tests HSE06 closed several narrow gaps, of up to 0.3 eV, and an optical one of 0.75 eV. A zero can also be false where the real crystal has a lower symmetry."}, "notes": ["The remaining notes are on the crystal's structure and ground state.", "r²SCAN puts the magnetic metals Cr, Fe and Co too low in energy beside many of their compounds, so one that has been made can seem unstable, most of all where that element is among its competing phases.", "The magnetic orders were compared without spin–orbit coupling, which is strong on Ta, and can change which is lowest.", "r²SCAN can give a metal moments that are too large, or that the real one lacks, and can choose the wrong order."], "values": {"band_gap_eV": 0.0}, "structure": {"cell": {"a": 6.768}, "sites": [["Ta", "4a", 0, 0, 0], ["Fe", "16e", 0.6246, 0.6246, 0.6246], ["Ga", "4c", 0.25, 0.25, 0.25]], "relaxed_in": "r²SCAN", "starting_structure": "a calculated one from the Alexandria database"}, "ground_state": {"method": "r²SCAN", "program": "dft", "energy_above_hull_meV_per_atom": 93, "band_gap_eV": 0.0, "band_gap_with_spin_orbit_eV": 0.0, "magnetic_order": "ferrimagnetic"}, "notes_on_the_results": {"notes": ["Neither spin has a gap at the Fermi level in HSE06."]}, "run_times": {"this_property": ["HSE06 single point with band energies (6 atoms, 6×6×6 k-mesh, bands at 9 k-points, spin-polarised): 57 s on 16 vCPUs (AMD EPYC).", "HSE06 single point (6 atoms, 6×6×6 k-mesh, spin-polarised): 31 s on 16 vCPUs (AMD EPYC).", "Together these used 23 vCPU-minutes."]}}